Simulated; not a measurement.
{"title": "Selective deposition: a molecule's loss from a full layer of Si(nPr)(OMe)₃ [trimethoxy(propyl)silane] on bare Pt(111), by H₂ [hydrogen]", "notation": "A star marks what is bound to the surface. Where an atom or a bond is called the face's, it may be the layer's.", "scope": "Only a few sorts of loss were searched, and “the by-product” is whatever leaves the layer. The co-reactant has to react within the layer. Any that splits elsewhere on the metal and diffuses in is left out. No other isomer of what leaves was searched.", "series": [{"series": "Selective deposition: a molecule's loss from a layer of Si(nPr)(OMe)₃ [trimethoxy(propyl)silane] on each surface, by H₂ [hydrogen]", "what_changes": "the surface"}, {"series": "Selective deposition: a molecule's loss from a layer of each inhibitor on bare Pt(111), by H₂ [hydrogen]", "what_changes": "the inhibitor"}, {"series": "Selective deposition: a molecule's loss from a layer of Si(nPr)(OMe)₃ [trimethoxy(propyl)silane] on bare Pt(111), by each co-reactant", "what_changes": "the co-reactant"}], "method": {"slab": "The slab was cut from the bulk crystal, with 4 atomic layers. The lowest 2 are held at the bulk's places. Its pattern was then repeated in a wider cell. It carries a layer of SiC₆H₁₅O₃ from Si(nPr)(OMe)₃, held by C–Pt bonds (Si(nPr)(OMe)₃ → SiC₆H₁₅O₃* + ½ H₂), with 3 in the cell, or 1.8 per nm². Learned potentials proposed that packing, and it's full by our own criterion. For each sort of loss up to three molecules were tried, from the half that the potential finds better held (or the nearest pairs, for a disulfide), and the easiest is given. A weaker one may go sooner, and the last ones later. For this record DFT relaxed all but the 50 held atoms of the slab's 175 (Pt₁₀₀Si₃C₁₈H₄₅O₉), in a periodic cell of 13.88 by 13.88 Å at 120° (1.67 nm²) that is 30 Å high.", "dft": "Plane-wave PAW DFT, with a cutoff of 570 eV (around which the plane waves fade out), a 2×2 mesh of k-points shifted from Γ by 0.5 and 0.5 of a step, Gaussian smearing of 0.2 eV and a dipole correction. Each gas is one molecule in a box, at the same cutoff. Structures were converged on r²SCAN+rVV10's own forces, to 0.03 eV/Å unless a doubt says otherwise, by our optimiser, in which a learned potential only chooses the next point. Each energy is then a single point with a search for lower electronic states, magnetic ones included. The values in optB88-vdW, rev-vdW-DF2 and RPBE are such single points on r²SCAN+rVV10's structures, and not those methods' own minima or saddles. RPBE has no dispersion term, so can put a state that dispersion binds, as it does a large adsorbed molecule, far too high.", "search_for_poses": "The bound state is the lowest unreacted one that the searches for reactions met, so only places near the reacting sites were tried.", "search_for_reactions": "The sorts of reaction were chosen by rule, from the molecule's groups and the face's sites. Each was searched with the potential PET-MAD (PET-MAD-S 1.6, learned from r²SCAN without spin), with D3(BJ) added, from many docked starts at a few sites of each kind, by climbing from half-made bonds and by driving them. DFT followed the likeliest paths of the likeliest sorts, going by their tops and by how firmly their products are held. A product is its own path's, and a lower one may lie at another site. A saddle has a negative curvature in DFT, and was followed down on both sides. No barrier was searched for between the gas, the bound state and a path's own start. A lower path, or another reaction altogether, may exist.", "warnings": "The optimiser's points go through the program's interface for dynamics, which can warn of a trajectory's energy whenever the search jumps to an unrelated structure. A real change of electronic state at a given structure shows against its single point, and is then listed as a doubt.", "states": "All of these are r²SCAN+rVV10's, unless a key names another method. An atom's number is its place in the cell, and a bonded neighbour is any atom within about 1.3 times the sum of the covalent radii, which at a saddle can be a mere contact. Energies count from the surface before the step, with any arriving gas far away. An imaginary wavenumber is from DFT's curvature along a direction that the optimiser's model gave, so its size is a lower limit. Where a molecule has no bound empty level, its LUMO is a state of its box. A d band's centre is taken from 10 eV below the Fermi level to 5 eV above. The dipole is the whole cell's, and is positive where its positive end is on top. Lists of vibrations hold the other atoms still, and so can give a smaller imaginary one. Positions are those of the molecule and the atoms that hold it, with the vacuum along +z."}, "known_errors": ["This method's transition states missed our check against measurements: r²SCAN+rVV10 put 18 of 19, mostly of small molecules on silicon and metals, lower against the gas than experiments do, and was off by 0.38 eV on average (76% of their mean size, or 3.7 decades in a rate at 250 °C), and rev-vdW-DF2 by 0.30 eV (59%). A second check judged r²SCAN+rVV10's mean errors by pass marks that we fixed beforehand. Its measurements are mostly of small molecules, and its desorptions mostly of weakly bound ones, near 200 K. The 55 free-energy barriers to desorption from metals were 22% off, mostly too high, which passes, but is no better than guessing one value for all (rev-vdW-DF2 was 30% off, mostly too low, and misses). Without Au and Ag r²SCAN+rVV10's error is 32%, which would miss. The 31 on bare oxides and graphite were 18% off, which passes (rev-vdW-DF2 was 29% off, and misses). The 20 prefactors of desorption were 1.5 decades off, mostly too high, which only just passes, but is no better than guessing one value for all. The 16 free-energy barriers to a first reaction on metals were 26% off, mostly too low, which misses (rev-vdW-DF2 was 26% off, mostly too low, and misses). The 14 free-energy barriers to a layer's decomposition on metals were 51% off, mostly too high, which misses, and is no better than guessing one value for all (rev-vdW-DF2 was 50% off, and misses). The worst was four times too high, in a perfect layer that left its fragments no free site, and 3 more layers gave no value. The 10 chances that a precursor reacts at a collision were 4.2 decades off, too high in 8, which misses, and is no better than guessing one value for all (rev-vdW-DF2 was 4.0 decades off, too high in 8, and misses). About half of those references are our estimates from the dose that saturates a face, whereas the calculation is for its best site. The 12 chances that H₂ or CH₄ reacts at a collision with a metal were 1.6 decades off, too high in 12, which passes (rev-vdW-DF2 was 1.0 decades off, too high in 10, and passes). The 43 full layers' densities were 27% off, which misses. On metals the outcome was right for 42 of 43 molecules that react on heating, and 18 of 27 that leave whole, which misses. Another 5 of its slowest cases hadn't ended. No rate was checked for a precursor of Mo, Ru or Hf, on a native oxide, or for any precursor on a layer.", "Outside the rates, energies are electronic ones, extrapolated to no smearing, with no zero-point, thermal or entropy terms and no spin–orbit coupling. They hold for this slab and coverage, and the slab's size wasn't varied for this case.", "The layer is one small, perfect patch, and its neighbours' rearranging adds noise to every energy. A molecule beside a gap, a step or an earlier loss may go much sooner. One that has made further bonds to the face or to its neighbours, which this layer leaves out, may go much later.", "These are calculated steps on ideal slabs, and no forecast of whether or where a film grows, even where the methods agree. A rule that we built on such steps called 22 of 50 published cases of selective deposition rightly (44%), where always saying “no selectivity” gets 25."], "doubts": ["Some of these results are doubtful; see the notes after them."], "binding": {"value": {"quantity": "adsorption energy, which is negative where it binds. With its sign turned it's the barrier to desorption, if none lies in the way of adsorption", "eV": {"r²SCAN+rVV10": -0.09, "optB88-vdW": -0.08, "rev-vdW-DF2": -0.04, "RPBE": 0.42}, "agreement": "The slab's 3 methods with dispersion agree on the sign, and span 0.05 eV, about a value near zero. RPBE, without dispersion, has the opposite sign to r²SCAN+rVV10."}, "held_by": "no bond or hydrogen bond, going by distances", "shortest_distances_Å": {"its H to the face's H": 2.17}, "states": {"the surface alone": {"bonded_neighbours_Å": {"Pt99": "9 Pt at 2.75 to 2.79", "H135": "C129 1.10"}, "bader_charges_e": {"Pt99": -0.07, "H135": 0.01}, "work_function_eV": 3.72, "d_band_centres_from_the_fermi_level_eV": {"Pt99": -2.5}, "dipole_e_Å": 1.94}, "the free molecule": {"bonded_neighbours_Å": {"H176": "H177 0.74"}, "bader_charges_e": {"H176": 0.0}, "homo_lumo_gap_eV": {"r²SCAN+rVV10": 10.91}}, "the bound molecule": {"bonded_neighbours_Å": {"Pt99": "9 Pt at 2.75 to 2.79", "H135": "C129 1.10", "H176": "H177 0.75"}, "bader_charges_e": {"Pt99": -0.08, "H135": 0.02, "H176": 0.02, "sum over the atoms from the gas": -0.01}, "work_function_eV": 3.72, "dipole_e_Å": 1.94}}, "vibrations": {"method": "r²SCAN+rVV10, harmonic, with imaginary wavenumbers written as negative", "moving_atoms": "H2", "zero_point_energy_less_the_reactants_eV": 0.07, "wavenumbers_per_cm": [4327, 380, 316, 283, 240, 57]}, "positions_Å": "Pt99 1.40 -0.82 12.79; C129 2.76 1.51 15.08; H135 2.94 0.44 15.24; H176 1.73 -1.24 15.87; H177 1.81 -1.25 16.61"}, "reactions": [{"sort": "the group's replacement by the co-reactant", "equation": "C₆H₁₅O₃Si* + H₂ → Si(nPr)(OMe)₃ + H*", "reacting_bonds": {"where_the_path's_search_began": "at a Pt atom bonded to one C and nine Pt, for the first molecule that was tried", "bonds_to_form": ["H177–C129"], "bonds_to_break": ["H176–H177"], "pairs_that_the_search_drew_together": ["H176–Pt79"], "bonds_free_to_break_or_stay": ["C129–Pt79", "O142–Pt83"]}, "outcome": "Two saddles were found on the path.", "doubts": ["Some of these results are doubtful; see the notes after them."], "values": [{"quantity": "barrier, from the bound molecule to the highest saddle", "eV": {"r²SCAN+rVV10": 0.21, "optB88-vdW": 0.33, "rev-vdW-DF2": 0.25, "RPBE": 0.15}, "agreement": "The slab's 3 methods with dispersion span 0.12 eV, or 57% of r²SCAN+rVV10's value."}, {"quantity": "energy of the highest saddle, from the reactants apart", "eV": {"r²SCAN+rVV10": 0.12, "optB88-vdW": 0.25, "rev-vdW-DF2": 0.21, "RPBE": 0.57}, "agreement": "The slab's 3 methods with dispersion agree on the sign, and span 0.13 eV, or 108% of r²SCAN+rVV10's value. RPBE, without dispersion, has the same sign as r²SCAN+rVV10."}, {"quantity": "largest rise to a saddle on the path itself, between the two states that give it in r²SCAN+rVV10", "definition": "The energy of saddle 2 less that of intermediate 1. It's the path's largest rise from a minimum to a later saddle.", "eV": {"r²SCAN+rVV10": 0.74, "optB88-vdW": 0.71, "rev-vdW-DF2": 0.66, "RPBE": 0.56}, "agreement": "The slab's 3 methods with dispersion span 0.08 eV, or 11% of r²SCAN+rVV10's value."}, {"quantity": "reaction energy with all the products on the surface, from the reactants apart", "eV": {"r²SCAN+rVV10": -0.83, "optB88-vdW": -0.76, "rev-vdW-DF2": -0.76, "RPBE": -0.99}, "agreement": "The slab's 3 methods with dispersion agree on the sign, and span 0.07 eV, or 8% of r²SCAN+rVV10's value. RPBE, without dispersion, has the same sign as r²SCAN+rVV10."}, {"quantity": "reaction energy with the by-product in the gas, from the reactants apart", "eV": {"r²SCAN+rVV10": 0.48, "optB88-vdW": 0.65, "rev-vdW-DF2": 0.29, "RPBE": -1.89}, "agreement": "The slab's 3 methods with dispersion agree on the sign, and span 0.36 eV, or 75% of r²SCAN+rVV10's value. RPBE, without dispersion, has the opposite sign to r²SCAN+rVV10."}, {"quantity": "desorption energy of the by-product, which includes the surface's relaxation afterwards, with no barrier searched for", "eV": {"r²SCAN+rVV10": 1.31, "optB88-vdW": 1.4, "rev-vdW-DF2": 1.05, "RPBE": -0.9}, "agreement": "The slab's 3 methods with dispersion agree on the sign, and span 0.35 eV, or 27% of r²SCAN+rVV10's value. RPBE, without dispersion, has the opposite sign to r²SCAN+rVV10."}], "notes": ["Where two minima follow each other on the path, the saddle between them wasn't located. They can differ in conformation or in bonding."], "states": [{"state": "the path's start", "is": "a minimum", "energy_eV": -0.04, "lengths_Å": {"H177–C129": 3.34, "H176–H177": 0.75, "H176–Pt79": 4.05, "C129–Pt79": 2.09, "O142–Pt83": 2.43}}, {"state": "saddle 1", "is": "a saddle", "energy_eV": 0.12, "lengths_Å": {"H177–C129": 2.82, "H176–H177": 0.77, "H176–Pt79": 3.67, "C129–Pt79": 2.09, "O142–Pt83": 2.43}, "angles_deg": {"H176–H177–C129": 114, "Pt79–C129–H177": 91}, "imaginary_wavenumber_per_cm": 431, "bonded_neighbours_Å": {"Pt79": "C129 2.09, 9 Pt at 2.79 to 2.92", "Pt83": "9 Pt at 2.77 to 2.81", "C129": "H135 1.10, C128 1.53, Si126 1.84, Pt79 2.09", "O142": "C141 1.43, Si126 1.66", "H176": "H177 0.77", "H177": "H176 0.77"}, "bader_charges_e": {"Pt79": 0.07, "Pt83": 0.05, "C129": -0.85, "O142": -1.37, "H176": 0.01, "H177": -0.01}, "work_function_eV": 3.69, "dipole_e_Å": 1.97}, {"state": "intermediate 1", "is": "a minimum", "energy_eV": -0.78, "lengths_Å": {"H177–C129": 2.89, "H176–H177": 2.11, "H176–Pt79": 3.37, "C129–Pt79": 2.09, "O142–Pt83": 2.44}, "bonded_neighbours_Å": {"Pt79": "C129 2.09, 9 Pt at 2.77 to 2.92", "Pt83": "9 Pt at 2.75 to 2.80", "C129": "H135 1.10, C128 1.53, Si126 1.84, Pt79 2.09", "O142": "C141 1.43, Si126 1.66", "H176": "Pt82 1.80, Pt100 1.81, Pt99 1.92", "H177": "Pt99 1.54"}, "bader_charges_e": {"Pt79": 0.07, "Pt83": 0.05, "C129": -0.85, "O142": -1.37, "H176": -0.06, "H177": 0.0}, "work_function_eV": 3.73, "dipole_e_Å": 1.93, "other_bonds_since_the_reactants": "Pt82–H176, Pt99–H176, Pt99–H177 and Pt100–H176 formed"}, {"state": "intermediate 2", "is": "a minimum", "energy_eV": -0.75, "lengths_Å": {"H177–C129": 2.41, "H176–H177": 2.81, "H176–Pt79": 3.35, "C129–Pt79": 2.11, "O142–Pt83": 2.45}, "other_bonds_since_the_reactants": "Pt79–H177, Pt82–H176, Pt97–H177, Pt99–H176, Pt99–H177 and Pt100–H176 formed"}, {"state": "saddle 2", "is": "a saddle", "energy_eV": -0.05, "lengths_Å": {"H177–C129": 1.42, "H176–H177": 2.52, "H176–Pt79": 3.35, "C129–Pt79": 2.3, "O142–Pt83": 2.49}, "angles_deg": {"H176–H177–C129": 126, "Pt79–C129–H177": 46}, "imaginary_wavenumber_per_cm": 837, "bonded_neighbours_Å": {"Pt79": "H177 1.67, C129 2.30, 9 Pt at 2.78 to 2.92", "Pt83": "9 Pt at 2.73 to 2.85", "C129": "H135 1.10, C128 1.54, Si126 1.85, Pt79 2.30", "O142": "C141 1.44, Si126 1.65", "H176": "Pt100 1.83, Pt99 1.84, Pt82 1.88", "H177": "Pt79 1.67"}, "bader_charges_e": {"Pt79": 0.01, "Pt83": 0.04, "C129": -0.87, "O142": -1.38, "H176": -0.08, "H177": 0.1}, "work_function_eV": 3.67, "dipole_e_Å": 1.99, "other_bonds_since_the_reactants": "Pt82–H176, Pt99–H176 and Pt100–H176 formed"}, {"state": "the path's end", "is": "a minimum", "energy_eV": -0.83, "lengths_Å": {"H177–C129": 1.1, "H176–H177": 3.21, "H176–Pt79": 3.33, "C129–Pt79": 3.37, "O142–Pt83": 3.15}, "bonded_neighbours_Å": {"Pt79": "9 Pt at 2.75 to 2.79", "Pt83": "9 Pt at 2.73 to 2.80", "C129": "H135 1.10, H177 1.10, C128 1.53, Si126 1.85", "O142": "C141 1.42, Si126 1.64", "H176": "Pt99 1.83, Pt100 1.86, Pt82 1.86", "H177": "C129 1.10"}, "bader_charges_e": {"Pt79": -0.07, "Pt83": -0.03, "C129": -0.77, "O142": -1.41, "H176": -0.08, "H177": 0.03}, "work_function_eV": 3.83, "dipole_e_Å": 1.83, "other_bonds_since_the_reactants": "Pt82–H176, Pt99–H176 and Pt100–H176 formed"}, {"state": "the surface after the step", "is": "a minimum", "lengths_Å": {"H176–Pt79": 3.33}, "bonded_neighbours_Å": {"Pt79": "9 Pt at 2.73 to 2.80", "Pt83": "9 Pt at 2.73 to 2.81", "H176": "Pt99 1.83, Pt100 1.86, Pt82 1.86"}, "bader_charges_e": {"Pt79": -0.07, "Pt83": -0.07, "H176": -0.08}, "work_function_eV": 3.99, "dipole_e_Å": 1.68, "other_bonds_since_the_reactants": "Pt82–H176, Pt99–H176 and Pt100–H176 formed"}, {"state": "the leaving gas", "is": "a molecule of SiC₆H₁₆O₃", "lengths_Å": {"H177–C129": 1.1}, "bonded_neighbours_Å": {"C129": "H177 1.10, H135 1.10, C128 1.53, Si126 1.85", "O142": "C141 1.42, Si126 1.64", "H177": "C129 1.10"}, "bader_charges_e": {"C129": -0.73, "O142": -1.41, "H177": 0.0}, "homo_lumo_gap_eV": {"r²SCAN+rVV10": 6.49}}], "vibrations_at_its_top": {"method": "r²SCAN+rVV10, harmonic, with imaginary wavenumbers written as negative", "moving_atoms": "C6H17O3Si", "zero_point_energy_less_the_reactants_eV": 0.07, "wavenumbers_per_cm": [3856, 3103, 3092, 3082, 3079, 3069, 3069, 3054, 3049, 3003, 2997, 2990, 2985, 2977, 2975, 2798, 1502, 1499, 1494, 1488, 1479, 1474, 1473, 1469, 1459, 1457, 1450, 1428, 1374, 1321, 1292, 1226, 1205, 1204, 1192, 1179, 1173, 1170, 1102, 1094, 1090, 1050, 1033, 1012, 974, 901, 827, 785, 770, 743, 648, 586, 499, 485, 454, 402, 345, 334, 322, 279, 271, 263, 256, 241, 197, 193, 190, 174, 159, 142, 140, 123, 112, 100, 92, 79, 68, 54, 51, 37, -434]}, "positions_Å": {"saddle 1": "Pt79 2.78 1.62 12.99; Pt83 5.57 1.59 12.81; Si126 4.20 2.45 15.76; C127 1.11 1.92 17.08; C128 1.40 2.23 15.61; C129 2.71 1.63 15.07; H130 1.13 0.84 17.26; H131 1.84 2.40 17.74; H132 0.11 2.29 17.34; H133 0.55 1.84 15.01; H134 1.38 3.31 15.43; H135 2.76 0.57 15.35; C136 4.47 1.22 18.13; O137 4.31 2.43 17.40; H138 3.49 0.77 18.34; H139 4.96 1.45 19.08; H140 5.08 0.50 17.58; C141 6.86 1.98 15.80; O142 5.57 1.66 15.24; H143 7.17 2.98 15.49; H144 6.82 1.91 16.89; H145 7.57 1.26 15.39; C146 4.90 5.11 16.00; O147 4.18 4.04 15.38; H148 4.42 6.04 15.70; H149 4.88 5.00 17.08; H150 5.93 5.13 15.63; H176 1.81 -1.44 14.76; H177 1.42 -0.87 15.12", "the surface after the step": "Pt79 2.80 1.63 12.79; Pt82 4.21 -0.76 12.81; Pt83 5.57 1.62 12.80; Pt99 1.38 -0.77 12.82; Pt100 2.77 -3.24 12.83; H176 2.77 -1.59 13.67"}, "notes_on_the_results": {"doubts": ["At saddle 1 none of the step's own bonds is clearly forming or breaking: each is either well beyond a bond's length or little changed by the unstable mode, in which H177 moves most. So it's either a very loose saddle or that of another motion on the way, such as a group's turning. Values that rest on it are this path's, and a better path may lie lower."]}}], "rates": {"about": "Rates are by transition-state theory, from each named method's energies on r²SCAN+rVV10's structures, with a value for each temperature. The spread is the range of the methods' logarithms. rev-vdW-DF2 and optB88-vdW are close kin, so their agreement shows little. Gases are ideal, with their translation, rigid rotation, symmetry number and spin. Calculated vibrations are r²SCAN+rVV10's harmonic ones, of the whole molecule and of the surface's light atoms that it engages. A small imaginary one counts as real, and any under 50 cm⁻¹ is raised to that. Every site is taken to cover 0.2 nm², to match the calculated one, to ignore its neighbours and to trap each molecule that strikes it while it's empty. Desorption follows from that by detailed balance. “At once” marks a constant over kT/h, about 10¹³ s⁻¹, where this theory fails and no spread is given. A reaction's rate is how fast an unreacted site is converted for good, if that were its only reaction. A layer's group that leaves as a molecule counts as lost only once it's in the gas. The rate includes the wait for a molecule, so it can't exceed the collisions, and methods that all reach that limit may still differ on the barrier. Tunnelling, other conformers and a weakly bound molecule's free gliding are left out, so the spread isn't the whole error. These are single steps on an ideal face, and not rates of growth.", "celsius": [150, 250, 350, 450], "gas_pressure_Pa": 10, "log10_collisions_with_a_site_per_second": [5.3, 5.2, 5.2, 5.1], "the_whole_molecule": {"vibrations": "calculated", "entropy_of_adsorption_J_per_mol_K_at_250_C_and_1_bar": -82, "desorption": {"log10_rate_constant_per_second": {"r²SCAN+rVV10": ["at once", "at once", "at once", "at once"], "rev-vdW-DF2": ["at once", "at once", "at once", "at once"], "optB88-vdW": ["at once", "at once", "at once", "at once"]}}, "log10_share_of_sites_taken_if_it_did_not_react": {"r²SCAN+rVV10": [-8.1, -8.1, -8.2, -8.2], "rev-vdW-DF2": [-8.6, -8.6, -8.5, -8.5], "optB88-vdW": [-8.2, -8.2, -8.2, -8.2], "spread": [0.5, 0.5, 0.3, 0.3]}}, "reactions": [{"equation": "C₆H₁₅O₃Si* + H₂ → Si(nPr)(OMe)₃ + H*", "vibrations": "calculated", "over_its_transition_state_from_the_bound_molecule": {"log10_prefactor_per_second_at_250_C": 11.7, "arrhenius_activation_energy_eV_at_250_C": {"r²SCAN+rVV10": 0.19, "rev-vdW-DF2": 0.23, "optB88-vdW": 0.31}, "log10_rate_constant_per_second": {"r²SCAN+rVV10": [9.5, 9.9, 10.2, 10.4], "rev-vdW-DF2": [8.9, 9.5, 9.8, 10.1], "optB88-vdW": [7.9, 8.7, 9.1, 9.5], "spread": [1.6, 1.2, 1.1, 0.9]}}, "log10_reverse_rate_constant_per_second": {"r²SCAN+rVV10": [1.4, 3.5, 4.9, 6.0], "rev-vdW-DF2": [1.3, 3.4, 4.8, 5.9], "optB88-vdW": [0.7, 2.9, 4.4, 5.5], "spread": [0.7, 0.6, 0.5, 0.5]}, "desorption_of_its_by_product": {"log10_prefactor_per_second_at_250_C": 18.6, "arrhenius_activation_energy_eV_at_250_C": {"r²SCAN+rVV10": 1.25, "rev-vdW-DF2": 0.99, "optB88-vdW": 1.35}, "log10_rate_constant_per_second": {"r²SCAN+rVV10": [3.6, 6.5, 8.4, 9.8], "rev-vdW-DF2": [6.7, 9.0, 10.5, 11.6], "optB88-vdW": [2.5, 5.6, 7.7, 9.1], "spread": [4.2, 3.4, 2.8, 2.5]}}, "log10_chance_that_a_colliding_molecule_reacts_before_it_leaves": {"r²SCAN+rVV10": [-3.9, -3.5, -3.2, -2.9], "rev-vdW-DF2": [-5.0, -4.3, -3.9, -3.6], "optB88-vdW": [-5.5, -4.8, -4.3, -3.9], "spread": [1.6, 1.3, 1.1, 1.0]}, "log10_rate_per_site_per_second": {"r²SCAN+rVV10": [1.4, 1.7, 2.0, 2.2], "rev-vdW-DF2": [0.3, 0.9, 1.3, 1.6], "optB88-vdW": [-0.3, 0.4, 0.9, 1.3], "spread": [1.7, 1.3, 1.1, 0.9]}}]}, "notes_on_the_results": {"doubts": ["The layer is crowded, in that its weakest molecule gains 0.3 eV less than a lone one in r²SCAN+rVV10. Any one molecule's loss can relieve that, so a fast loss may only thin the layer."]}, "run_times": ["r²SCAN+rVV10 relaxation, with the learned potential PET-MAD choosing the steps, 6 runs (151 to 177 atoms): 393 to 1,665 s each on 16 vCPUs (AMD EPYC, Intel Xeon).", "a run of the DFT code that needed more memory, 2 runs (175 to 177 atoms): 2,736 to 4,996 s each on 16 vCPUs (AMD EPYC, Intel Xeon).", "r²SCAN+rVV10 single point, with a search for lower electronic states (175 atoms): 1,309 s on 32 vCPUs (AMD EPYC).", "r²SCAN+rVV10 relaxation of a molecule in the DFT code, with the learned potential PET-MAD choosing the steps, 2 runs (2 to 26 atoms): 11 to 172 s each on 8 vCPUs (AMD EPYC, Intel Xeon).", "r²SCAN+rVV10 single point of a molecule in the DFT code, with a search for lower electronic states, 2 runs (2 to 26 atoms): 14 to 166 s each on 8 vCPUs (AMD EPYC, Intel Xeon).", "search for the step's paths with the learned potential PET-MAD and D3(BJ) (177 atoms): 6,229 s on 32 vCPUs (AMD EPYC).", "r²SCAN+rVV10 search for saddles and their ends in the DFT code, with the learned potential PET-MAD choosing the steps (177 atoms): 8,297 s on 16 vCPUs (AMD EPYC).", "r²SCAN+rVV10 single point, with a search for lower electronic states, 11 runs (151 to 177 atoms): 3,455 to 8,792 s each on 16 vCPUs (AMD EPYC, Intel Xeon).", "anneals by molecular dynamics, and relaxations with a learned potential, and not DFT (151 atoms): 36 s on one shared H100.", "rev-vdW-DF2 single point of a molecule in the DFT code, with a search for lower electronic states, 2 runs (2 to 26 atoms): 11 to 288 s each on 8 vCPUs (AMD EPYC, Intel Xeon).", "optB88-vdW single point of a molecule in the DFT code, with a search for lower electronic states, 2 runs (2 to 26 atoms): 9 to 291 s each on 8 vCPUs (AMD EPYC, Intel Xeon).", "RPBE single point of a molecule in the DFT code, with a search for lower electronic states, 2 runs (2 to 26 atoms): 6 to 182 s each on 8 vCPUs (AMD EPYC, Intel Xeon).", "rev-vdW-DF2 single point, with a search for lower electronic states (175 atoms): 2,737 s on 16 vCPUs (Intel Xeon).", "optB88-vdW single point, with a search for lower electronic states (175 atoms): 3,328 s on 16 vCPUs (Intel Xeon).", "RPBE single point, with a search for lower electronic states (175 atoms): 1,116 s on 16 vCPUs (AMD EPYC).", "rev-vdW-DF2 single points on 6 structures in the DFT code, with a search for lower electronic states (177 atoms): 10,937 s on 32 vCPUs (Intel Xeon).", "optB88-vdW single points on 6 structures in the DFT code, with a search for lower electronic states (177 atoms): 21,584 s on 16 vCPUs (Intel Xeon).", "RPBE single points on 6 structures in the DFT code, with a search for lower electronic states (177 atoms): 8,549 s on 16 vCPUs (Intel Xeon).", "r²SCAN+rVV10 force constants by finite differences in the DFT code, 8 runs (151 to 177 atoms): 1,105 to 21,239 s each on 16 vCPUs (AMD EPYC, Intel Xeon).", "r²SCAN+rVV10 force constants by finite differences in the DFT code, 2 runs (2 to 26 atoms): 23 to 1,685 s each on 8 vCPUs (AMD EPYC)."]}